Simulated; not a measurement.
{"film": "amorphous In₂O₃", "defect": "one added H", "method": "Plane-wave PAW DFT in VASP 6.6.1, with the potentials In_d, Ga_d_GW, Zn, O and H, at 450 eV, in a periodic amorphous cell of about 72 metal atoms, made self-consistent at the one k-point (¼, ¼, ¼). Each run begins with a rough one in PBEsol, which in a charged cell gives a BRMIX warning, as it starts from neutral atoms. Every run is a single point at a structure that r²SCAN relaxed in our DFT code, in a cell that a learned potential had quenched. A defect's structure is a minimum from a search about one site. It needn't be the lowest there, nor its charge the stable one. The cell has one defect for about 100 O, and a uniform background cancels any charge. Its O are matched to the perfect film's by the least movement, which also names any vacant site, and a distance from the defect is from the nearest of that site and its H. The O K edge is the absorption of X-rays by one O's 1s electron, in the dipole approximation, as the mean of three polarisations. The cell is made self-consistent, without spin, with a whole 1s electron or half of one taken from that O and from the cell, in the meta-GGA r²SCAN or LAK. With that density held, the empty levels are found at four special k-points. A line's energy is its level, plus the cost in total energy of the whole hole in the same functional, plus one constant for each method, which puts crystalline ZnO's highest peak at 537.6 eV, the median of seven published spectra, which span 1.1 eV. Lines are Gaussians, 1 eV wide at half height, and there are no vibrations or excitations of a second electron. Everything is for 528 to 548 eV. The edge is where the cross-section first reaches 0.25 Mb, the mean energy is weighted by it, and a peak is a maximum that stands out by 3% of the highest. An initial-state shift is the depth of r²SCAN's 1s level with no hole, less the mean in the perfect cell. For that, the levels of the half of the atoms that lie furthest from the defect are aligned with the perfect cell's. The O is the hydroxyl's, or at a vacancy the one within 4 Å whose level the vacancy changes most, up or down. It's compared with the O at the same site of the perfect film. A film's spectrum would be the mean over all its O. The initial-state shifts aren't corrected for the charged defect's periodic images or background. In, Ga and Zn count as bonded to O within 2.65, 2.35 and 2.5 Å, and to H within 2.45, 2.2 and 2.25, and H to O within 1.3.", "film's_making": "The film is modelled by 7 cubic, periodic and stoichiometric cells of 180 atoms, with no surface and no hydrogen of their own. A learned potential cooled each from a melt, at 30 K/ps from 1,900 to 700 K, at no pressure. Most compositions were cooled more slowly, but those like this one then tend to crystallise. 5 more of this film's cells were dropped for beginning to crystallise. r²SCAN relaxed the cells to zero pressure, though a cube keeps a shear stress of about 1 GPa, and aged them: it put a vacancy (neutral, and +2) or a proton at each O, or a hydride beside each metal atom, relaxed, undid that and relaxed again, and kept any form that was over 0.04 eV lower with no O–O or metal–metal bond. A wider search can still find lower ones. A sputtered or ALD film isn't made so, and its structure may differ.", "known_errors": "At three sites in r²SCAN with a whole hole, a 3×3×3 mesh in place of the four k-points changed the cross-section by 1% on average, and moved the edge and peaks by at most 0.1 eV, though a faint peak can come or go. No larger cell was tried, and no second code has repeated a spectrum.", "lab_check": "Six measured peaks of crystalline β-Ga₂O₃, In₂O₃ and Mg(OH)₂ were compared with our nearest ones. On the scale that we had fixed beforehand, from the highest peaks of ZnO and MgO, r²SCAN's with a whole hole were 1.0 eV off on average, or 30% of the peaks' spacing, which misses our bar of 15%. That matched different peaks of MgO, so after seeing the spectra we set the scale here on ZnO alone. On it the miss is 0.5 eV (15%) with a whole hole in either functional, which is no fresh test. Half a hole does as well on the oxides, but gives no separate first peak in the hydroxide. The heights weren't checked, and we found no measured spectrum of a film like these or of a defect.", "series": "O K edges: added H atoms in amorphous In₂O₃", "cell": {"name": "cell 7, site 129", "atoms_with_no_defect": "In72 O108", "side_Å": 13.59, "film's_density_g/cm³": 6.77}, "charge": "+1", "hydrogen_is": "a hydroxyl", "atoms_within_4_Å_of_the_defect_or_described_below,_by_their_numbers_in_this_cell,_xyz_in_Å": "H 180: 0.00 0.00 0.00; O 116: -0.56 0.79 -0.11; O 76: 1.23 0.03 1.99; O 140: -1.24 -1.81 0.85; In 58: -0.30 1.34 -2.13; In 55: -2.47 0.00 0.65; In 31: 0.13 1.96 1.77; O 115: 1.79 0.65 -2.02; O 129: -1.52 0.64 2.43; In 13: -0.28 -1.28 2.66; O 142: 2.30 -2.03 -0.61; O 147: 1.78 2.72 0.81; In 51: 2.82 -1.31 1.30; O 178: -0.64 -0.69 -3.27; O 85: -3.09 -0.92 -1.17; O 123: 0.43 3.21 -1.62; In 14: 2.37 2.48 -1.17; In 23: -2.24 -2.87 -0.68; O 101: 1.41 -2.63 2.40; O 105: -2.29 1.94 -2.62", "about_this_form": ["A wider search in r²SCAN has since found a lower form at this site and charge."], "O": "atom 116", "is": "a hydroxyl's O", "neighbours_(and_how_many_O_each_metal_has)": "In at 2.11 Å (6 O), In at 2.20 Å (6 O), In at 2.33 Å (6 O); H at 0.974 Å", "from_the_defect_Å": 0.97, "in_the_perfect_film": "In at 2.01 Å (6 O), In at 2.05 Å (6 O), In at 2.11 Å (6 O)", "moved_from_there_Å": 0.5, "initial-state_shift_in_r²SCAN_eV": 1.49, "of_which_the_change_from_the_perfect_film_eV": 2.01, "absorption_in_the_perfect_film": {"cross-section_in_Mb_at_every_0.5_eV_from_528_eV": {"r²SCAN, whole hole": "0.00 0.00 0.00 0.00 0.02 0.07 0.16 0.28 0.41 0.50 0.64 0.84 0.88 0.75 0.64 0.61 0.65 0.71 0.69 0.66 0.67 0.71 0.81 0.87 0.79 0.59 0.44 0.35 0.33 0.35 0.34 0.29 0.27 0.26 0.26 0.30 0.32 0.33 0.33 0.35 0.36", "r²SCAN, half a hole": "0.00 0.00 0.01 0.02 0.06 0.11 0.19 0.29 0.39 0.47 0.64 0.82 0.89 0.84 0.75 0.68 0.73 0.76 0.74 0.74 0.74 0.83 0.99 1.12 1.04 0.83 0.61 0.49 0.48 0.46 0.38 0.34 0.33 0.31 0.33 0.36 0.36 0.35 0.37 0.39 0.38", "LAK, whole hole": "0.00 0.00 0.00 0.01 0.02 0.08 0.17 0.29 0.41 0.47 0.61 0.81 0.88 0.78 0.69 0.66 0.66 0.67 0.64 0.62 0.63 0.67 0.77 0.81 0.72 0.56 0.42 0.35 0.33 0.35 0.34 0.29 0.27 0.25 0.26 0.30 0.33 0.33 0.33 0.34 0.34"}, "peaks_in_eV_(and_Mb)": {"r²SCAN, whole hole": "533.8 (0.89), 536.6 (0.71), 539.5 (0.87), 542.6 (0.36)", "r²SCAN, half a hole": "533.9 (0.89), 539.6 (1.12)", "LAK, whole hole": "533.9 (0.88), 539.4 (0.81)"}, "edge_eV": {"r²SCAN, whole hole": 531.4, "r²SCAN, half a hole": 531.32, "LAK, whole hole": 531.34}, "mean_energy_eV": {"r²SCAN, whole hole": 538.37, "r²SCAN, half a hole": 538.58, "LAK, whole hole": 538.34}}, "absorption_with_the_defect": {"cross-section_in_Mb_at_every_0.5_eV_from_528_eV": {"r²SCAN, whole hole": "0.00 0.00 0.00 0.00 0.00 0.00 0.00 0.00 0.00 0.01 0.05 0.12 0.25 0.44 0.72 1.25 1.90 2.02 1.39 0.70 0.46 0.53 0.66 0.70 0.70 0.68 0.68 0.78 0.81 0.66 0.49 0.39 0.33 0.33 0.36 0.34 0.29 0.26 0.25 0.23 0.25", "r²SCAN, half a hole": "0.00 0.00 0.00 0.00 0.00 0.00 0.00 0.00 0.01 0.03 0.08 0.13 0.21 0.32 0.45 0.69 0.97 1.27 1.58 1.37 0.92 0.84 0.84 0.82 0.83 0.81 0.89 1.05 1.07 0.95 0.75 0.54 0.45 0.46 0.45 0.40 0.36 0.33 0.30 0.29 0.30", "LAK, whole hole": "0.00 0.00 0.00 0.00 0.00 0.00 0.00 0.00 0.00 0.01 0.05 0.12 0.26 0.46 0.79 1.37 1.95 1.89 1.29 0.70 0.46 0.49 0.59 0.65 0.66 0.64 0.63 0.71 0.78 0.68 0.52 0.42 0.36 0.34 0.36 0.34 0.29 0.26 0.24 0.22 0.24"}, "peaks_in_eV_(and_Mb)": {"r²SCAN, whole hole": "536.3 (2.07), 541.8 (0.82)", "r²SCAN, half a hole": "537.1 (1.60), 541.8 (1.08)", "LAK, whole hole": "536.2 (2.02), 541.9 (0.78)"}, "edge_eV": {"r²SCAN, whole hole": 534.0, "r²SCAN, half a hole": 534.17, "LAK, whole hole": 533.98}, "mean_energy_eV": {"r²SCAN, whole hole": 539.21, "r²SCAN, half a hole": 539.94, "LAK, whole hole": 539.18}}, "change_from_the_perfect_film_eV": {"edge": {"r²SCAN, whole hole": 2.6, "r²SCAN, half a hole": 2.85, "LAK, whole hole": 2.64}, "mean energy": {"r²SCAN, whole hole": 0.84, "r²SCAN, half a hole": 1.36, "LAK, whole hole": 0.84}}, "run_times": ["r²SCAN ground state, with core levels and field gradients, in VASP, 2 runs (180 to 181 atoms): 506 to 605 s each on 16 vCPUs (AMD EPYC, Intel Xeon).", "r²SCAN single point with a core hole, and its absorption at that density, in VASP, 2 runs (180 to 181 atoms): 2,355 to 2,858 s each on 16 vCPUs (AMD EPYC, Intel Xeon).", "r²SCAN single point with half a core hole, and its absorption at that density, in VASP, 2 runs (180 to 181 atoms): 2,936 to 3,218 s each on 16 vCPUs (Intel Xeon).", "LAK single point with a core hole, and its absorption at that density, in VASP, 2 runs (180 to 181 atoms): 1,718 to 2,324 s each on 16 vCPUs (AMD EPYC, Intel Xeon).", "LAK ground state, with core levels and field gradients, in VASP, 2 runs (180 to 181 atoms): 981 to 1,087 s each on 16 vCPUs (AMD EPYC)."]}